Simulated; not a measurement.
{"formula": "AgCdInS3", "space_group": "Cm", "property": "point defect", "of": {"defect": "Ag vacancy"}, "method": {"name": "DD-RSH-CAM supercell at one k-point, with the atoms held where r²SCAN+rVV10 left them after a search in PBEsol, and corrected for its size", "program": "VASP 6.6.1, with our DFT code for the band gap and the permittivities, and pydefect 0.10.1 for the correction"}, "notes": ["Charges from +1 to −1 were calculated, in a supercell of 48 atoms whose images lie 10.0 Å apart. There, at one mean-value k-point, away from Γ, VASP relaxed eight defect structures with PBEsol, and then, with r²SCAN+rVV10, the best at each charge that the defect held. A relaxation stops, often at its first step in the second functional, once it is predicted to gain under 4 meV more in the first or 8 meV in the second, and that gain is counted. One that runs out of steps may have up to 50 meV left. The size correction (after Kumagai and Oba) uses a static permittivity of 9.2 to 10.3 by axis.", "Only the nearest neighbours are listed, so longer bonds may be left out.", "The remaining notes are on the crystal's structure and ground state.", "r²SCAN+rVV10 puts Cu's and Ag's filled d levels too high, so such a compound's gap is typically 0.6 to 1.1 eV too narrow, and can close."], "caution": "Some of these results are doubtful; see the notes after them.", "structure": {"cell": {"a": 13.647, "b": 4.076, "c": 5.87, "beta": 115.59}, "sites": [["Ag", "2a", 0, 0, 0], ["Cd", "2a", 0.3358, 0, 0.3373], ["In", "2a", 0.6627, 0, 0.6511], ["S", "2a", 0.167, 0, 0.9073], ["S", "2a", 0.5004, 0, 0.2547], ["S", "2a", 0.829, 0, 0.5848]], "relaxed_in": "r²SCAN+rVV10", "starting_structure": "a calculated one, made by putting other elements into a structure from the Materials Project or the Crystallography Open Database and relaxing it with the learned potential PET-OMat"}, "values": {"host_band_gap_eV": 1.72, "stable_charges": [1, -1], "transition_levels": [{"charges": "+1/-1", "above_valence_band_eV": 0.48, "below_conduction_band_eV": 1.24}]}, "ground_state": {"method": "r²SCAN+rVV10", "program": "our DFT code", "energy_above_hull_meV_per_atom": 20, "magnetic_order": "none"}, "notes_on_the_results": {"notes": ["VASP then ran DD-RSH-CAM on three of the defect's structures and on the perfect cell, with the atoms held. Those are the states that were stable in r²SCAN or might become so, and the hybrid hasn't tested any other charge. The valence-band top is the perfect cell's highest level, moved by r²SCAN's step from its k-point to the true top, and the gap of 1.7 eV is DD-RSH-CAM's by our DFT code. DD-RSH-CAM's share of exact exchange falls from 100% at short range to 16% at long range, which is the inverse of the crystal's electronic permittivity, and is half way between at 0.4 Å.", "As the Fermi level rises through the gap, the defect's charge goes from +1 to −1. (+1/−1) lies 0.48 eV above the valence-band top and 1.24 eV below the conduction-band bottom. It takes more than one electron at once (negative U), and there the charge 0 lies 0.26 eV higher.", "Counting from the valence-band top, the study from r²SCAN+rVV10's energies, in HSE06's gap of 1.3 eV, has (0/−1) not settled.", "At a charge of −1, its 4 nearest S (at first 2.53 to 2.56 Å away) move about 0.2 Å inwards. At a charge of +1, one S atom nearby moves 1.0 Å towards the site, and then has 1 S at 2.11 Å, while one other S atom moves 1.0 Å towards the site."], "on_the_method": {"known_error": "This sort of defect wasn't checked systematically, but donors' levels deeper than 0.1 eV were 0.4 eV from measured ones on average, and anion vacancies' 0.2 eV."}}, "run_times": {"this_property": ["Our DFT code, r²SCAN DFPT permittivity and Born charges with their ground state (6 atoms, 243 k-points, further k-points of its own for the field's response): 4.7 min on 4 vCPUs (Intel Xeon Platinum 8488C).", "Our DFT code, RPA@r²SCAN dielectric matrix at one q-point with its ground state (6 atoms, 6 k-points, 1,322 empty bands, 150 eV screening cutoff): 27 s on 16 vCPUs (AMD EPYC).", "Our DFT code, DD-RSH-CAM single point (6 atoms, 135 k-points): 92 s on 16 vCPUs (AMD EPYC).", "Our DFT code, DD-RSH-CAM's screened stand-in single point with band energies (6 atoms, 135 k-points, bands at 1 k-point): 2.3 min on 16 vCPUs (Intel Xeon).", "Our DFT code, r²SCAN single point, 2 runs (6 atoms): 6 s (64 k-points) and 18 s (243 k-points) on 4 vCPUs (Intel Xeon).", "Our DFT code, r²SCAN single point with band energies, 2 runs (6 atoms, 144 k-points): 10 s (bands at 10 k-points) and 29 s (bands at 283 k-points) on 4 vCPUs (Intel Xeon).", "Our DFT code, HSE06 single point with band energies (6 atoms, 135 k-points, bands at 1 k-point): 2.4 min on 16 vCPUs (Intel Xeon).", "Our DFT code, r²SCAN single point with band energies (6 atoms, 135 k-points, bands at 4 k-points): 5 s on 4 vCPUs (Intel Xeon 6975P-C).", "Our DFT code, r²SCAN DFPT Γ-point phonons, permittivity and Born charges with their ground state (6 atoms, 243 k-points, further k-points of its own for the field's response): 7 s on one H100 GPU.", "pydefect, finite-size charge corrections, 17 runs: 2 to 4 s each on 4 vCPUs (AMD EPYC), summing to 46 s.", "Its runs, timed or not, include those on the perfect crystal, and the semilocal search for the defect's structures."]}}